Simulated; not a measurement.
{"formula": "Cu2CdSiS4", "space_group": "Pmn2_1", "property": "point defect", "of": {"defect": "S vacancy", "site": ["S", "4b", 0.2238, 0.8405, 0.8653]}, "method": {"name": "HSE06 supercell at one k-point, with the atoms held where r²SCAN left them after a search in PBEsol, and corrected for its size", "program": "VASP 6.6.1, with our DFT code for the band gap and the permittivities, and pydefect 0.10.1 for the correction", "known_error": "Seven anion vacancies' levels were 0.5 eV from measured ones on average."}, "notes": ["Only the nearest neighbours are listed, so longer bonds may be left out.", "The remaining notes are on the crystal's structure and ground state.", "r²SCAN puts Cu's and Ag's filled d levels too high, so such a compound's gap is typically 0.6 to 1.1 eV too narrow, and can close."], "caution": "Some of these results are doubtful; see the notes after them.", "values": {"host_band_gap_eV": 2.33, "stable_charges": [2, 0, -1, -2], "transition_levels": [{"charges": "+2/0", "above_valence_band_eV": 0.25, "below_conduction_band_eV": 2.09}, {"charges": "0/-1", "above_valence_band_eV": 2.01, "below_conduction_band_eV": 0.32}, {"charges": "-1/-2", "above_valence_band_eV": 2.15, "below_conduction_band_eV": 0.18}]}, "structure": {"cell": {"a": 7.611, "b": 6.44, "c": 6.239}, "sites": [["Cu", "4b", 0.2484, 0.1752, 0], ["Cd", "2a", 0, 0.3468, 0.4969], ["Si", "2a", 0, 0.6809, 0.9934], ["S", "2a", 0, 0.359, 0.9042], ["S", "2a", 0, 0.7086, 0.3361], ["S", "4b", 0.2238, 0.8405, 0.8653]], "relaxed_in": "r²SCAN", "starting_structure": "a calculated one from the Materials Project"}, "ground_state": {"method": "r²SCAN", "program": "our DFT code", "energy_above_hull_meV_per_atom": 0, "magnetic_order": "none"}, "notes_on_the_results": {"notes": ["Charges from +2 to −2 were calculated, in a supercell of 64 atoms whose images lie 11.8 Å apart. There, at one mean-value k-point, away from Γ, VASP relaxed 15 defect structures with PBEsol, and then, with r²SCAN, the best at each charge that the defect held. A relaxation stops, often at its first step in the second functional, once it is predicted to gain under 4 meV more in the first or 8 meV in the second, and that gain is counted. One that runs out of steps may have up to 50 meV left. The size correction (after Kumagai and Oba) uses a static permittivity of 8.5 to 9.7 by axis. Of three sites it is on the one that is lowest at a charge of +2, by 0.06 and 0.31 eV in PBEsol. Its other charges were started only there, and on another site its levels may differ.", "VASP then ran HSE06 on five of the defect's structures and on the perfect cell, with the atoms held. Those are the states that were stable in r²SCAN or might become so, and the hybrid hasn't tested any other charge. The valence-band top is the perfect cell's highest level, moved by r²SCAN's step from its k-point to the true top, and the gap of 2.3 eV is HSE06's by our DFT code.", "As the Fermi level rises through the gap, the defect's charge goes from +2 to 0, then −1, then −2. (+2/0) lies 0.25 eV above the valence-band top and 2.09 eV below the conduction-band bottom. It takes more than one electron at once (negative U), and there the charge +1 lies 0.53 eV higher. (0/−1) lies 2.01 eV above the valence-band top and 0.32 eV below the conduction-band bottom. (−1/−2) lies 2.15 eV above the valence-band top and 0.18 eV below the conduction-band bottom.", "Counting from the valence-band top, the study from r²SCAN's energies, in the same gap, has (+2/0) at 0.32 eV; (0/−1) at 1.95 eV; (−1/−2) at 2.16 eV.", "At a charge of +2, its nearest Si (at first 2.14 Å away) moves about 0.9 Å outwards, its 2 nearest Cu (at first 2.29 to 2.32 Å away) move about 0.6 Å outwards, and its nearest Cd (at first 2.56 Å away) moves about 0.7 Å outwards. At a charge of 0, its nearest Si (at first 2.14 Å away) moves about 0.2 Å inwards, its 2 nearest Cu (at first 2.29 to 2.32 Å away) move about 0.55 Å outwards, and its nearest Cd (at first 2.56 Å away) moves about 0.8 Å inwards. At a charge of −1, with one unpaired electron and 64% of the atoms' spin on two Cu, one Cd and one Si, one Cu atom nearby moves 1.2 Å towards the site, and then has 1 Si at 2.40 Å, 1 Cu at 2.49 Å, 2 S at 2.60 to 2.65 Å and 1 Cd at 2.63 Å, while one other Cu atom moves 0.8 Å. At a charge of −2, one Cu atom nearby moves 1.4 Å towards the site, and then has 1 Si at 2.28 Å, 1 Cu at 2.44 Å, 1 Cd at 2.54 Å and 1 S at 2.76 Å, while one other Cu atom moves 1.0 Å.", "That near the valence-band top, and at so high a charge, (+2/0) may not lie in the gap at all, given the error of the correction for the cell's size. That near the conduction-band bottom, and at so high a charge, (−1/−2) may not lie in the gap at all, given the error of the correction for the cell's size.", "The charge −1 is stable by only 0.07 eV, which is within this method's error, so it may not be stable at all."]}, "run_times": {"this_property": ["Our DFT code, r²SCAN single point (16 atoms, 36 k-points): 34 s on 4 vCPUs (Intel Xeon).", "Our DFT code, HSE06 single point with band energies (16 atoms, 54 k-points, bands at 1 k-point): 2.4 min on 16 vCPUs (Intel Xeon).", "Our DFT code, r²SCAN single point with band energies (16 atoms, 64 k-points, bands at 4 k-points): 17 s on 4 vCPUs (AMD EPYC).", "Our DFT code, r²SCAN DFPT Γ-point phonons, permittivity and Born charges with their ground state (16 atoms, 72 k-points, 72-point k-mesh for the density and further k-points of its own for the field's response): 86 s on 16 vCPUs (AMD EPYC).", "pydefect, finite-size charge corrections, 20 runs: 2 to 3 s each on 4 vCPUs, summing to 50 s.", "Its runs, timed or not, include those on the perfect crystal, and the semilocal search for the defect's structures."]}}